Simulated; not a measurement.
{"property": "hyperfine couplings of a paramagnetic defect, as ESR and ENDOR would see them", "host": "monoclinic ZrO₂", "formula": "ZrO2", "defect": "Al on a site of Zr next to Ge on a site of Zr", "symbol": "Al_Zr–Ge_Zr", "charge": 0, "spin_S": "1/2", "method": "Every coupling is calculated by DFT, and not measured, in the plane-wave PAW program VASP 6.6.1 (a patched build), with the tensors as in Szász, Hornos, Marsman and Gali (Phys. Rev. B 88, 075202). Each is under its method's name: the screened hybrid HSE06; DD-PBE0, an unscreened hybrid with a share of 1/ε∞ = 0.206 of exact exchange (with ε∞ from r²SCAN in our DFT code); the meta-GGA r²SCAN; or the GGA PBEsol. With less exact exchange a trapped carrier tends to spread further. The cell has 144 sites, on r²SCAN's lattice from our DFT code, with the Γ point alone, a cutoff of 400 eV and the PAW files Al_GW, Ge_d_GW, O and Zr_sv_GW. The starting structure and the spin came from an earlier search over sites, shapes and spins, in r²SCAN and HSE06 in our DFT code. HSE06 relaxed it at that spin, aiming at forces under 0.05 eV/Å. Each method was then made self-consistent at that one structure and spin, from HSE06's orbitals. The contact term includes VASP's perturbative term for the core's polarisation at O, which VASP finds with a GGA's potential in every method. It leaves out the frozen core's polarisation at Al, Ge and Zr. The calculation is scalar-relativistic, with no spin–orbit coupling, and so has no g shift and no orbital term. It has no vibrations either. Nuclear spins, moments and abundances are from EasySpin's table, after Stone (IAEA INDC(NDS)-0658 and 0650).", "lab_check": "For nuclei other than transition-metal guests' own, the method passed its check against 73 measured couplings of 45 centres: HSE06's median error in a coupling's size was 7%, with 65 within 30%. DD-PBE0's was 7%, r²SCAN's 10% and PBEsol's 19%. HSE06's median error in 16 measured quadrupole couplings' sizes was 8%, and 58 of 71 centres had the point group of their source's model. Signs weren't checked, and many of the measured values were read from abstracts or from others' tables. Another 8 measured centres have no finished calculation.", "known_error": "In tests in HSE06 on a few centres, the largest coupling of the atom with the most spin changed by up to 7% in a cell twice as large (5 centres, in SiC, AlN, Si₃N₄ and HfO₂), by up to 3% with a higher cutoff and finer grids (9 centres), and by under 1% when relaxed further (10). In the first two of those tests, weaker couplings changed by up to 11% and 6%. All of those were at the Γ point. For five more centres in smaller cells of InGaZnO₄, In₂O₃ and ZnO, three of them at a mean-value point, the higher cutoff and finer grids changed none by over 4%. In narrower gaps the spin reaches further, and the errors are larger: for Se⁺ in Si, in PBEsol, 512 sites on a mesh changed the nearest Si's coupling by about 20%, and a weaker one by over a factor of two. Each PAW file was tested on a few small radicals or free ions, against all-electron X2C in PySCF in the same functional, with the coupling's operator by our own code. Each isotope below has VASP's error in a for the worst test with s-like spin, and for the worst with pure p or d spin, whose a comes from polarisation alone, where there was such a test. Those errors are percentages of the all-electron HSE06 value, and a positive one lies on the side away from zero. With p or d spin, much of r²SCAN's and PBEsol's difference from HSE06 in a is this error in the core's treatment, so b and the atoms' spins compare the functionals more fairly. The field gradients weren't tested in that way. Quadrupole couplings of B, Zn, Ga, Ge and In may be somewhat off. Searching 61 defects again, with three times the random moves, found a lower state at 7 of their 183 stable charges (4%).", "definitions": "Couplings are for H = S·A·I, with the state's whole spin S, and include the sign of the isotope's magnetic moment. The isotropic part a is the contact term. The axial part b is half of the dipolar principal value of largest size, so an axial tensor has a + 2b along its axis and a − b across it. At g = 2, 28.0 MHz splits a line by 1 mT. Vzz is the electric field gradient's principal value of largest size, and η is |Vxx − Vyy|/|Vzz|. In the methods other than HSE06, b and Vzz are from the principal values whose axes lie nearest to HSE06's. An atom's spin is the net spin, in electrons, of all the space that is nearer to it than to any other atom, so a vacancy's is shared among its neighbours. The parts by angular momentum are those within its PAW sphere, which misses much of a diffuse orbital and can take in some of a neighbour's. Places are in Å from the defect's middle. They and the axes are in the Cartesian frame of the primitive cell below. A small v is a vacancy.", "notes": ["The search met a lower state, at this charge or another, in which the host had rearranged further or another defect had formed. That state wasn't taken as a start.", "The quadrupole coupling of Al may be somewhat too small, through its PAW file.", "A small a of Zr is rough, and wasn't used in finding the point group. The couplings were calculated with VASP's fine grid doubled. "], "structure_in_HSE06": {"in_words": "One Al lies 0.38 Å from a 7-fold site of Zr, with 6 O at 1.88 to 2.01 Å. One Ge lies on a 7-fold site of Zr, with 4 O at 1.80 to 1.83 Å. Those two atoms are 4.03 Å apart.", "atoms_as_element_x_y_z_spin": ["Al 0.25 -1.21 -1.59 -0.01", "Ge -0.25 1.21 1.59 -0.01", "O 1.09 0.45 0.67 0.11", "O -1.27 -0.17 2.14 0.00", "O -1.64 2.17 0.94 0.01", "O 0.48 2.49 2.67 0.00", "O -1.35 -2.19 -1.69 0.02", "O -0.82 0.22 -0.85 0.82", "O -0.45 -0.42 -3.24 0.04", "O 1.33 -2.54 -2.55 0.00", "O 0.99 -2.19 -0.04 0.00", "O 1.74 0.02 -2.13 0.00", "O 1.05 0.01 3.20 0.00", "O 1.06 2.95 0.03 0.00"]}, "spin_on_all_atoms_by_element": {"HSE06": {"Al": -0.01, "Ge": -0.01, "O": 1.02, "Zr": -0.01}, "DD-PBE0": {"Al": -0.01, "Ge": -0.01, "O": 1.02, "Zr": -0.01}, "r²SCAN": {"Al": -0.01, "Ge": -0.01, "O": 1.03, "Zr": -0.01}, "PBEsol": {"Al": -0.01, "Ge": 0.0, "O": 1.02, "Zr": -0.01}}, "isotopes": {"²⁷Al": {"I": "5/2", "γ/2π_MHz/T": 11.103, "Q_barn": 0.1466, "natural_abundance_percent": 100.0, "tests_on_radicals": {"with s-like spin": {"all_electron_a_in_HSE06_MHz": 640, "VASP's_error_percent": {"HSE06": -1, "r²SCAN": -5, "PBEsol": 0}}, "with pure p spin": {"all_electron_a_in_HSE06_MHz": -118, "VASP's_error_percent": {"HSE06": 4, "r²SCAN": 11, "PBEsol": -4}}, "VASP's_error_in_b_in_HSE06_percent": 0}}, "⁷³Ge": {"I": "9/2", "γ/2π_MHz/T": -1.49, "Q_barn": -0.19, "natural_abundance_percent": 7.73, "tests_on_radicals": {"with s-like spin": {"all_electron_a_in_HSE06_MHz": -209, "VASP's_error_percent": {"HSE06": -3, "r²SCAN": -4, "PBEsol": 0}}, "with pure p spin": {"all_electron_a_in_HSE06_MHz": -60.2, "VASP's_error_percent": {"HSE06": -12, "r²SCAN": -18, "PBEsol": 1}}, "VASP's_error_in_b_in_HSE06_percent": -1}}, "¹⁷O": {"I": "5/2", "γ/2π_MHz/T": -5.774, "Q_barn": -0.0256, "natural_abundance_percent": 0.038, "tests_on_radicals": {"with s-like spin": {"all_electron_a_in_HSE06_MHz": -275, "VASP's_error_percent": {"HSE06": 3, "r²SCAN": 15, "PBEsol": 6}}, "with pure p spin": {"all_electron_a_in_HSE06_MHz": -58.8, "VASP's_error_percent": {"HSE06": 5, "r²SCAN": 69, "PBEsol": 19}}, "VASP's_error_in_b_in_HSE06_percent": 2}}, "⁹¹Zr": {"I": "5/2", "γ/2π_MHz/T": -3.975, "Q_barn": -0.176, "natural_abundance_percent": 11.22, "tests_on_radicals": {"with pure d spin": {"all_electron_a_in_HSE06_MHz": 241, "VASP's_error_percent": {"HSE06": 16, "r²SCAN": 58}}, "with s-like spin": {"all_electron_a_in_HSE06_MHz": -255, "VASP's_error_percent": {"HSE06": -12, "r²SCAN": -9, "PBEsol": -10}}, "VASP's_error_in_b_in_HSE06_percent": 0}}}, "about_the_shells": "No symmetry was imposed on the runs. The approximate point group has those of the crystal's operations that keep the nearby atoms within 0.07 Å (0.2 Å in a flexible network, if its bonds match), and the main spins and their couplings within 15%, in HSE06 or on a mesh if one was run. Spins and tensors are averaged over it, since the supercell and its k-point often have less symmetry than the defect. Where they split like nuclei by more than that, the group found is too low. A shell is the nuclei of one element that lie about as far from the defect's middle and whose principal values match within about 5% of the largest, by symmetry or by chance. Its values are their mean, and its place, neighbours and axis are those of one of them. Only the defect's own atoms, those with the most spin and the most strongly coupled are given, and none that lies nearly as close to the defect's image in the next cell. The values are for one frozen structure, whose spin can be gathered on fewer atoms than ESR finds. A real centre that hops or tunnels between like distortions shows their average, and one on another of the host's sites may differ.", "approximate_point_group": "C1", "shells": [{"nucleus": "²⁷Al", "count": 1, "role": "the defect's own", "place_Å": "0.25 -1.21 -1.59", "from_the_nearest_atom_with_the_most_spin_Å": 1.93, "neighbours": "6 O at 1.88 to 2.01 Å", "spin_on_each_atom": {"HSE06": -0.007, "DD-PBE0": -0.007, "r²SCAN": -0.007, "PBEsol": -0.006}, "spin_in_its_sphere_in_HSE06": {"s": -0.002, "p": -0.004, "d": -0.001}, "isotropic_a_MHz": {"HSE06": -21.6, "DD-PBE0": -21.1, "r²SCAN": -21.0, "PBEsol": -20.0}, "axial_b_MHz": {"HSE06": 1.13, "DD-PBE0": 1.11, "r²SCAN": 0.93, "PBEsol": 0.85}, "principal_values_in_HSE06_MHz": [-22.8, -22.6, -19.3], "axis_of_b_in_HSE06": "-0.64 0.71 0.29", "quadrupole_coupling_eQVzz/h_MHz": {"HSE06": 3.83, "DD-PBE0": 3.8, "r²SCAN": 3.57, "PBEsol": 3.62}, "η_in_HSE06": 0.29}, {"nucleus": "⁷³Ge", "count": 1, "role": "the defect's own", "place_Å": "-0.25 1.21 1.59", "from_the_nearest_atom_with_the_most_spin_Å": 2.7, "neighbours": "4 O at 1.80 to 1.83 Å", "spin_on_each_atom": {"HSE06": -0.006, "DD-PBE0": -0.006, "r²SCAN": -0.006, "PBEsol": -0.004}, "spin_in_its_sphere_in_HSE06": {"s": -0.001, "p": -0.004, "d": -0.001}, "isotropic_a_MHz": {"HSE06": 3.58, "DD-PBE0": 3.56, "r²SCAN": 4.12, "PBEsol": 4.67}, "axial_b_MHz": {"HSE06": 0.16, "DD-PBE0": 0.15, "r²SCAN": 0.16, "PBEsol": 0.1}, "principal_values_in_HSE06_MHz": [3.9, 3.53, 3.32], "axis_of_b_in_HSE06": "-0.12 0.28 0.95", "quadrupole_coupling_eQVzz/h_MHz": {"HSE06": -45.9, "DD-PBE0": -45.4, "r²SCAN": -43.9, "PBEsol": -42.7}, "η_in_HSE06": 0.34}, {"nucleus": "¹⁷O", "count": 1, "role": "the one with the most spin in HSE06", "place_Å": "-0.82 0.22 -0.85", "neighbours": "1 Al at 1.93 Å and 1 Zr at 2.21 Å", "spin_on_each_atom": {"HSE06": 0.82, "DD-PBE0": 0.801, "r²SCAN": 0.763, "PBEsol": 0.657}, "spin_in_its_sphere_in_HSE06": {"s": 0.013, "p": 0.669}, "isotropic_a_MHz": {"HSE06": -52.4, "DD-PBE0": -48.3, "r²SCAN": -98.2, "PBEsol": -31.1}, "core's_part_of_a_in_HSE06_MHz": 106, "axial_b_MHz": {"HSE06": -124, "DD-PBE0": -121, "r²SCAN": -116, "PBEsol": -98.1}, "principal_values_in_HSE06_MHz": [-300, 71.6, 70.8], "axis_of_b_in_HSE06": "0.56 0.32 0.76", "quadrupole_coupling_eQVzz/h_MHz": {"HSE06": -14.0, "DD-PBE0": -13.6, "r²SCAN": -12.8, "PBEsol": -10.5}, "η_in_HSE06": 0.44}, {"nucleus": "¹⁷O", "count": 1, "place_Å": "1.09 0.45 0.67", "from_the_nearest_atom_with_the_most_spin_Å": 2.45, "neighbours": "1 Ge at 1.80 Å and 2 Zr at 2.26 to 2.32 Å", "spin_on_each_atom": {"HSE06": 0.11, "DD-PBE0": 0.119, "r²SCAN": 0.137, "PBEsol": 0.176}, "spin_in_its_sphere_in_HSE06": {"s": 0.004, "p": 0.098}, "isotropic_a_MHz": {"HSE06": -27.9, "DD-PBE0": -27.1, "r²SCAN": -33.8, "PBEsol": -23.1}, "core's_part_of_a_in_HSE06_MHz": 16.3, "axial_b_MHz": {"HSE06": -19.7, "DD-PBE0": -21.1, "r²SCAN": -23.5, "PBEsol": -28.2}, "principal_values_in_HSE06_MHz": [-67.3, -8.49, -7.9], "axis_of_b_in_HSE06": "0.75 0.14 0.64", "quadrupole_coupling_eQVzz/h_MHz": {"HSE06": -6.3, "DD-PBE0": -6.16, "r²SCAN": -5.88, "PBEsol": -5.2}, "η_in_HSE06": 0.28}, {"nucleus": "¹⁷O", "count": 1, "place_Å": "-0.45 -0.42 -3.24", "from_the_nearest_atom_with_the_most_spin_Å": 2.5, "neighbours": "1 Al at 1.96 Å and 2 Zr at 2.02 to 2.04 Å", "spin_on_each_atom": {"HSE06": 0.042, "DD-PBE0": 0.045, "r²SCAN": 0.053, "PBEsol": 0.069}, "spin_in_its_sphere_in_HSE06": {"s": 0.001, "p": 0.038}, "isotropic_a_MHz": {"HSE06": -8.68, "DD-PBE0": -8.24, "r²SCAN": -10.8, "PBEsol": -6.2}, "core's_part_of_a_in_HSE06_MHz": 6.22, "axial_b_MHz": {"HSE06": -7.75, "DD-PBE0": -8.2, "r²SCAN": -9.31, "PBEsol": -11.1}, "principal_values_in_HSE06_MHz": [-24.2, -1.0, -0.85], "axis_of_b_in_HSE06": "-0.30 0.34 0.89", "quadrupole_coupling_eQVzz/h_MHz": {"HSE06": -0.73, "DD-PBE0": -0.69, "r²SCAN": -0.64, "PBEsol": -0.71}, "η_in_HSE06": 0.42}, {"nucleus": "¹⁷O", "count": 1, "place_Å": "-1.35 -2.19 -1.69", "from_the_nearest_atom_with_the_most_spin_Å": 2.61, "neighbours": "1 Al at 1.88 Å and 2 Zr at 2.02 to 2.15 Å", "spin_on_each_atom": {"HSE06": 0.017, "DD-PBE0": 0.018, "r²SCAN": 0.021, "PBEsol": 0.027}, "spin_in_its_sphere_in_HSE06": {"p": 0.016}, "isotropic_a_MHz": {"HSE06": -2.56, "DD-PBE0": -2.32, "r²SCAN": -3.04, "PBEsol": -1.09}, "core's_part_of_a_in_HSE06_MHz": 2.57, "axial_b_MHz": {"HSE06": -3.46, "DD-PBE0": -3.6, "r²SCAN": -3.98, "PBEsol": -4.53}, "principal_values_in_HSE06_MHz": [-9.49, 0.92, 0.88], "axis_of_b_in_HSE06": "-0.05 0.93 0.37", "quadrupole_coupling_eQVzz/h_MHz": {"HSE06": -0.99, "DD-PBE0": -0.94, "r²SCAN": -0.76, "PBEsol": -0.66}, "η_in_HSE06": 0.57}, {"nucleus": "¹⁷O", "count": 1, "place_Å": "-3.27 0.12 -2.26", "from_the_nearest_atom_with_the_most_spin_Å": 2.83, "neighbours": "4 Zr at 2.13 to 2.29 Å", "spin_on_each_atom": {"HSE06": 0.014, "DD-PBE0": 0.014, "r²SCAN": 0.015, "PBEsol": 0.017}, "spin_in_its_sphere_in_HSE06": {"s": 0.001, "p": 0.012}, "isotropic_a_MHz": {"HSE06": -3.51, "DD-PBE0": -3.26, "r²SCAN": -3.94, "PBEsol": -2.01}, "core's_part_of_a_in_HSE06_MHz": 2.05, "axial_b_MHz": {"HSE06": -2.83, "DD-PBE0": -2.89, "r²SCAN": -3.11, "PBEsol": -3.13}, "principal_values_in_HSE06_MHz": [-9.18, -0.71, -0.65], "axis_of_b_in_HSE06": "0.91 -0.06 0.41", "quadrupole_coupling_eQVzz/h_MHz": {"HSE06": 0.66, "DD-PBE0": 0.65, "r²SCAN": 0.64, "PBEsol": 0.61}, "η_in_HSE06": 0.87}, {"nucleus": "⁹¹Zr", "count": 1, "place_Å": "-2.55 1.59 -0.90", "from_the_nearest_atom_with_the_most_spin_Å": 2.21, "neighbours": "7 O at 2.03 to 2.29 Å", "spin_on_each_atom": {"HSE06": -0.008, "DD-PBE0": -0.008, "r²SCAN": -0.009, "PBEsol": -0.007}, "spin_in_its_sphere_in_HSE06": {"s": -0.001, "d": -0.007}, "isotropic_a_MHz": {"HSE06": 4.12, "DD-PBE0": 3.44, "r²SCAN": 4.17, "PBEsol": 3.08}, "axial_b_MHz": {"HSE06": -0.94, "DD-PBE0": -0.95, "r²SCAN": -0.9, "PBEsol": -0.97}, "principal_values_in_HSE06_MHz": [5.4, 4.72, 2.25], "axis_of_b_in_HSE06": "0.74 -0.63 -0.24", "quadrupole_coupling_eQVzz/h_MHz": {"HSE06": 34.0, "DD-PBE0": 33.7, "r²SCAN": 32.5, "PBEsol": 31.0}, "η_in_HSE06": 0.35}], "agreement_between_methods": {"about": "Each is against HSE06. The overlap is 1 − Σ|s − s′|/Σ(|s| + |s′|) over all atoms, and is 1 where their spins are the same. The counts and the mean are over the shells above that have a principal value of 5 MHz or more in HSE06, and the mean is of the changes' sizes, in the principal value whose axis lies nearest to that of HSE06's largest. DD-PBE0 has nearly HSE06's share of exact exchange in this host, so their agreement is little test.", "DD-PBE0": {"overlap_of_the_atoms'_spins": 0.98, "shells_with_the_same_sign_of_a": "7 of 7", "same_strongest_shell": true, "mean_change_in_the_largest_principal_value_percent": 3}, "r²SCAN": {"overlap_of_the_atoms'_spins": 0.94, "shells_with_the_same_sign_of_a": "7 of 7", "same_strongest_shell": true, "mean_change_in_the_largest_principal_value_percent": 12}, "PBEsol": {"overlap_of_the_atoms'_spins": 0.85, "shells_with_the_same_sign_of_a": "7 of 7", "same_strongest_shell": true, "mean_change_in_the_largest_principal_value_percent": 15}}, "host_crystal": {"space_group": "P2_1/c", "primitive_cell_Å": ["5.1534 0.0000 -0.0098", "0.0000 5.2249 0.0000", "-0.8617 0.0000 5.2606"], "supercell_matrix": [[-1, -2, -1], [1, -2, 1], [-2, 1, 1]], "nearest_image_Å": 12.5}, "run_times": ["a rough start in PBEsol or PBEsol+U, an HSE06 relaxation, and the couplings in HSE06 and then in the three other methods, in VASP (144 atoms): 8,833 s on 16 vCPUs (AMD EPYC)."]}